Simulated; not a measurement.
{"formula": "RbLiCoO3", "space_group": "Cmcm", "property": "orbital make-up of the electronic states", "method": {"name": "r²SCAN+U (U = 2.3 eV on Co), with Löwdin's projections of the states", "program": "our DFT code", "known_error": "In our tests on eleven compounds of Cr to Ni, VASP's U, which acts on other orbitals than our DFT code's, gave the d states 1 to 9 points more of the valence edge, in one made the lowest empty state another band's, and moved the d states' centre up by up to 0.4 eV and the anion's p down by up to 0.6 in the five where those were compared, while another choice of orbitals often changes a share by 10 to 60% of itself."}, "notes": ["Our DFT code projects the states on free atoms' orbitals, made orthogonal by Löwdin's method, and our own script averages over energy, so counts and shares are approximate.", "A shell's centre is the mean energy of the middle 80% of its filled states, over all its element's atoms, and its marks are the means around their 10% and 90% points. Its count includes its share of the bonds, so a formally empty shell has one too.", "What a shell has below the lowest energy that is counted, as in the 2s bands of N, O and F, is left out, so its count can be short.", "Energies are from the valence-band top, and states are counted down to −12 eV, or −17 for Rb 4p. A shell may have gaps between its marks, so its centre is a mean and needn't be a level. Weight in a distant band can pull a mark far out, and the centre too.", "The U lowers the filled states of the shell that it acts on and raises the empty ones, so these figures depend on its size.", "The shares of the highest filled and the lowest empty state are means over any states that are degenerate with them. Those within 0.3 eV can differ, since a flatter band nearby can outweigh that state.", "The rest of the states lies in shells that aren't named, such as most elements' outer s, or in no orbital, as between the atoms. Most metals' empty p shells aren't projected on, so their neighbours' counts and shares take in part of that weight.", "These states are calculated without spin–orbit coupling, which would split Rb 4p.", "The remaining notes are on the crystal's structure and ground state.", "In our tests on oxides, the gap in r²SCAN with a U missed measured ones by 0.5 eV on average, and was about as often too wide as too narrow.", "r²SCAN+U can choose the wrong magnetic order, or give one to a crystal that really has none."], "caution": "The crystal's structure or ground state is in some doubt; see the notes after the results.", "values": {"filled_shells": {"Rb 4p": {"electrons_per_atom": 5.9, "centre_eV": -9.17, "lower_mark_eV": -9.4, "upper_mark_eV": -8.4}, "Co 3d": {"electrons_per_atom": 6.9, "centre_eV": -4.0, "lower_mark_eV": -5.9, "upper_mark_eV": -0.9}, "O 2p": {"electrons_per_atom": 5.1, "centre_eV": -2.36, "lower_mark_eV": -5.1, "upper_mark_eV": -0.5}}, "shares_within_0.3_eV_of_the_valence_band_top_percent": {"O 2p": 74, "Co 3d": 23, "the rest": 4}, "shares_within_0.3_eV_of_the_conduction_band_bottom_percent": {"O 2p": 56, "Co 3d": 37, "the rest": 7}, "shares_of_the_highest_filled_state_percent": {"O 2p": 78, "Co 3d": 20, "the rest": 3}, "shares_of_the_lowest_empty_state_percent": {"O 2p": 53, "Co 3d": 39, "the rest": 8}}, "structure": {"cell": {"a": 5.507, "b": 10.102, "c": 5.377}, "sites": [["Rb", "4c", 0, 0.2328, 0.25], ["Li", "4c", 0, 0.9242, 0.25], ["Co", "4c", 0, 0.5507, 0.25], ["O", "4c", 0, 0.7251, 0.25], ["O", "8e", 0.276, 0, 0]], "relaxed_in": "r²SCAN+U (U = 2.3 eV on Co)", "starting_structure": "a calculated one from the Alexandria database"}, "ground_state": {"method": "r²SCAN+U", "program": "our DFT code", "energy_above_hull_meV_per_atom": 100, "magnetic_order": "antiferromagnetic"}, "notes_on_the_results": {"notes": ["The highest energy at which Rb 4p holds most of the states is −8.76 eV, and the next band begins 2.65 eV above that.", "The remaining notes are on the crystal's structure and ground state.", "The electrons with a U may settle in several states, and this is the lowest that a search found in this cell."]}, "run_times": {"this_property": ["Our DFT code, r²SCAN+U single point with density of states (12 atoms, 6×6×6 k-mesh, 1,584-point k-mesh for the density of states, spin-polarised): 60 s on 16 vCPUs (Intel Xeon)."]}}